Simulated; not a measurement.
{"formula": "Mg2Si2AsP3", "space_group": "C2", "property": "point defect", "of": {"defect": "Mg vacancy"}, "method": {"name": "DD-RSH-CAM supercell at one k-point, with the atoms held where r²SCAN left them after a search in PBEsol, and corrected for its size", "program": "VASP 6.6.1, with our DFT code for the band gap and the permittivities, and pydefect 0.10.1 for the correction", "known_error": "This sort of defect wasn't checked systematically, but donors' levels deeper than 0.1 eV were 0.4 eV from measured ones on average, and anion vacancies' 0.2 eV."}, "notes": ["Charges from +4 to −2 were calculated, in a supercell of 48 atoms whose images lie 10.5 Å apart. There, at one mean-value k-point, away from Γ, VASP relaxed 54 defect structures with PBEsol, and then, with r²SCAN, the best at each charge that the defect held. A relaxation stops, often at its first step in the second functional, once it is predicted to gain under 4 meV more in the first or 8 meV in the second, and that gain is counted. One that runs out of steps may have up to 50 meV left. The size correction (after Kumagai and Oba) uses a static permittivity of 10.2 to 10.6 by axis.", "The remaining notes are on the crystal's structure and ground state.", "The gap in r²SCAN is typically 20 to 30% too narrow, by our tests."], "caution": "Some of these results are doubtful; see the notes after them.", "values": {"host_band_gap_eV": 2.09, "stable_charges": [4, 3, 0, -1, -2], "further_charges_may_be_stable": true, "transition_levels": [{"charges": "+4/+3", "above_valence_band_eV": 0.35, "below_conduction_band_eV": 1.74}, {"charges": "+3/0", "above_valence_band_eV": 0.43, "below_conduction_band_eV": 1.67}, {"charges": "0/-1", "above_valence_band_eV": 0.75, "below_conduction_band_eV": 1.34}, {"charges": "-1/-2", "above_valence_band_eV": 1.06, "below_conduction_band_eV": 1.03}]}, "structure": {"cell": {"a": 11.771, "b": 5.752, "c": 5.788, "beta": 118.86}, "sites": [["Mg", "4c", 0.129, 0, 0.8723], ["Si", "4c", 0.127, 0.512, 0.3821], ["As", "2a", 0, 0.2937, 0], ["P", "2b", 0, 0.7171, 0.5], ["P", "4c", 0.2502, 0.2594, 0.7063]], "relaxed_in": "r²SCAN", "starting_structure": "a calculated one from the Open Quantum Materials Database"}, "ground_state": {"method": "r²SCAN", "program": "our DFT code", "energy_above_hull_meV_per_atom": 3, "magnetic_order": "none"}, "notes_on_the_results": {"notes": ["VASP then ran DD-RSH-CAM on eight of the defect's structures and on the perfect cell, with the atoms held. Those are the states that were stable in r²SCAN or might become so, and the hybrid hasn't tested any other charge. The valence-band top is the perfect cell's highest level, moved by r²SCAN's step from its k-point to the true top, and the gap of 2.1 eV is DD-RSH-CAM's by our DFT code. DD-RSH-CAM's share of exact exchange falls from 100% at short range to 13% at long range, which is the inverse of the crystal's electronic permittivity, and is half way between at 0.4 Å.", "As the Fermi level rises through the gap, the defect's charge goes from +4 to +3, then 0, then −1, then −2. (+4/+3) lies 0.35 eV above the valence-band top and 1.74 eV below the conduction-band bottom. (+3/0) lies 0.43 eV above the valence-band top and 1.67 eV below the conduction-band bottom. It takes more than one electron at once (negative U), and there the charge +2 lies 0.09 eV higher and +1 lies 0.48 eV higher. (0/−1) lies 0.75 eV above the valence-band top and 1.34 eV below the conduction-band bottom. (−1/−2) lies 1.06 eV above the valence-band top and 1.03 eV below the conduction-band bottom.", "Counting from the valence-band top, the study from r²SCAN's energies, in HSE06's gap of 1.9 eV, has (+4/+3) at 0.21 eV; (+3/+2) at 0.38 eV; (+2/−1) unsettled at 0.40 eV; (−1/−2) at 0.96 eV. That puts (+4/+3) 1.72 eV, (+3/+2) 1.55 eV and (−1/−2) 0.97 eV below HSE06's conduction-band bottom. That study's energy at a charge of −1 isn't plain r²SCAN's, whose self-interaction tends to spread a carrier. The trapped hole's energy is taken from its orbital, as calculated in the same structure without that carrier. Not all of that study's levels are settled.", "At a charge of −2, its 3 nearest P (at first 2.55 Å away) move about 0.1 Å inwards, and its nearest As (at first 2.61 Å away) moves about 0.25 Å inwards. At a charge of −1, with one unpaired electron and 64% of the atoms' spin on one P and one As, its 3 nearest P (at first 2.55 Å away) move about 0.1 Å inwards, and its nearest As (at first 2.61 Å away) moves about 0.2 Å inwards. At a charge of 0, with two unpaired electrons and 62% of the atoms' spin on two P, its 3 nearest P (at first 2.55 Å away) move by up to 0.1 Å outwards and 0.2 Å inwards, and its nearest As (at first 2.61 Å away) moves about 0.3 Å inwards. At a charge of +3, with one unpaired electron and 52% of the atoms' spin on one Si, one As atom nearby moves 2.5 Å, into the empty site, and then has 3 P at 2.37 to 2.50 Å. At a charge of +4, one As atom nearby moves 2.5 Å, into the empty site, and then has 3 P at 2.37 to 2.48 Å.", "With self-interaction taken out, the study in r²SCAN traps a hole 0.96 eV from the valence-band top, at a charge of −1. Methods can differ by half an eV or more on such a carrier, even on one structure.", "At a charge of +4 at least one starting structure didn't settle, or rearranged the whole cell, and is left out. At a charge of 0 or above, the vacancy's holes can bond the anions around it in many ways. So further starting structures brought those anions together, or moved one towards the empty site. The most promising new structures, if any, were also relaxed in r²SCAN, and count where it finds them clearly lower. A still lower one isn't ruled out.", "Each charge's spin was chosen at a k-point that splits degenerate levels, and in PBEsol unless another came close there, so a higher one may be the true one. At a charge of +3 and +4 it has in effect become As on Mg's site beside a vacancy of As. No barrier to that change was calculated, so a plain vacancy may persist, with other levels. Only the nearest neighbours are listed, so longer bonds may be left out.", "The study in r²SCAN has these doubts, which the hybrid hasn't tested. With the Fermi level at the valence-band top, Si on Mg's site and a distant vacancy of Si together cost 1.2 eV less, so there this vacancy may turn into such a pair."]}, "run_times": {"this_property": ["Our DFT code, r²SCAN DFPT permittivity and Born charges with their ground state (8 atoms, 96 k-points, further k-points of its own for the field's response): 26 s on 16 vCPUs (AMD EPYC).", "Our DFT code, RPA@r²SCAN dielectric matrix at one q-point with its ground state (8 atoms, 4 k-points, 716 empty bands, 150 eV screening cutoff): 12 s on 16 vCPUs (AMD EPYC).", "Our DFT code, DD-RSH-CAM single point (8 atoms, 60 k-points): 42 s on 16 vCPUs (AMD EPYC).", "Our DFT code, DD-RSH-CAM's screened stand-in single point with band energies (8 atoms, 60 k-points, bands at 4 k-points): 65 s on 16 vCPUs (AMD EPYC).", "Our DFT code, r²SCAN single point (8 atoms, 60 k-points): 11 s on 4 vCPUs (AMD EPYC).", "Our DFT code, HSE06 single point with band energies (8 atoms, 60 k-points, bands at 4 k-points): 62 s on 16 vCPUs (AMD EPYC).", "Our DFT code, r²SCAN single point with band energies (8 atoms, 5×5×5 k-mesh, bands at 4 k-points): 10 s on 4 vCPUs (AMD EPYC).", "Our DFT code, r²SCAN DFPT Γ-point phonons, permittivity and Born charges with their ground state (8 atoms, 96 k-points, further k-points of its own for the field's response): 38 s on 16 vCPUs (AMD EPYC).", "pydefect, finite-size charge corrections, 58 runs: 2 to 3 s each on 4 vCPUs (AMD EPYC), summing to 2.4 min.", "Its runs, timed or not, include those on the perfect crystal, and the semilocal search for the defect's structures."]}}